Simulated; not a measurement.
{"material": "Pt3Ge", "space_group": "I4/mcm (140)", "method": "Plane-wave PAW DFT in our DFT code, on a perfect, fully ordered crystal, which may really be disordered, or stable only at another pressure or temperature. The main method, r²SCAN, relaxed it at 0 K within its space group, and searched its primitive cell for a lower electronic or magnetic state. Its Fermi surface is in r²SCAN, PBEsol, LAK (the meta-GGA of Lebeda, Aschebrock and Kümmel), HSE06 and r²SCAN with spin–orbit coupling, all from that structure and any moments, with no further search. Spin–orbit coupling is left out unless it's named. The interpolated bands were cut into sheets at a row of energies, for a thermal mean at 295 K, and Chambers's formula was summed over the electrons' semiclassical orbits on them, without magnetic breakdown. Except in any section on phonons, the scattering isn't calculated. Every state is assumed to have either the same mean free path λ or the same relaxation time, whose size then cancels from the weak-field Hall coefficient. The Hall tensors for assumed scattering in r²SCAN, PBEsol, LAK, HSE06 and r²SCAN with spin–orbit coupling, at 295 K, and any bands' parts of them, come instead from further runs, in which our own code summed the weak-field limit of Chambers's formula over the sheets' triangles, with no orbits. Those sheets were cut at the usual accuracy.", "definitions": "The Hall tensor R is that of E = (R B) × J, and is negative for electrons. Its mean is a third of its trace. The Hall density is 1/|eR|, from that mean, and counts the carriers only for a single round pocket. ρλ is the resistivity times an equal path, and its mean is that of the mean conductivity. The Hall mobility is the size of the mean R over the mean resistivity, so in an anisotropic metal it mixes directions. It's left out where the anisotropy is extreme, or puts it above the mobility for every choice of axes. The ballistic conductance is per area of the named plane. x lies along a, y in the plane of a and b, and z at right angles to both.", "tests": "Our tests, as shares of a Hall tensor's largest component (or of 0.5e-10 m³/C, if that is more), for assumed scattering: in the main method, finer meshes and sheets moved about 4,000 metals' tensors at 0 K by a median 0.3%, about one in 100 by over 10%, and the worst by 56%. Our own sum over the triangles stands in for the orbits where the usual sheets failed, where ρλ differs over tenfold between directions, or where the tensors at 0 and 295 K lie very far apart. In PBEsol, VASP with BoltzTraP2 repeated 131 cells of up to 8 atoms within a median 2.5% for equal paths and 5% for equal times, though a tenth were over about 20% off, and the worst 73%. The finer settings moved the mean transverse magnetoresistance at 100 T nm by a median 0.3% of itself and up to 20%, where it's over 0.001%. HSE06's k-mesh is twice as coarse as the others', and neither it nor the phonons' meshes were tested.", "lab_check": "Our Hall coefficients missed their lab check, which was fixed beforehand for equal paths. In 15 nonmagnetic compounds at room temperature, two of them silicides and none an aluminide, the main method's differed from the measured ones by a median 59%, with one sign wrong, and 5 of 14 elements' signs were wrong too. For equal times the compounds' differed by 57%, with no sign wrong. With the phonons' own scattering they differed by 39%, with no sign wrong, in the 14 that gave a value. Most of the measurements are of films or were read off figures, and three doubtful ones were left out. Other studies of three of our worst misses, which we looked for only afterwards, differ from those used by up to tenfold and lie nearer to ours, so these figures may overstate our errors up to twofold.", "series": ["The Ge–Pt system: Hall coefficients", "Crystals in I4/mcm with 2+4 Pt and 2 X in the primitive cell: Hall coefficients"], "doubts": ["Some of these results are doubtful; see the notes after them."], "with_the_phonons'_scattering": {"method": "The linearised Boltzmann equation was solved at 295 K, at each functional's own 0 K lattice and without spin–orbit coupling, with harmonic phonons and their couplings from density-functional perturbation theory. It leaves out thermal expansion, anharmonicity, defects and all other scattering. The mean free path is ρλ over the resistivity, averaged over three axes.", "no_result": {"r²SCAN": "Its harmonic phonons have imaginary modes, of up to 6i meV, beside which the scattering has no converged value."}}, "Hall_coefficient_at_295_K_for_assumed_scattering_1e-10_m3_C": {"r²SCAN": {"equal_mean_free_paths": {"field along a": 10.4, "field along c": -33.3, "mean": -4.14}, "equal_relaxation_times": {"field along a": 5.59, "field along c": -33.9, "mean": -7.59}}, "PBEsol": {"equal_mean_free_paths": {"field along a": 9.22, "field along c": -23.0, "mean": -1.53}, "equal_relaxation_times": {"field along a": 4.65, "field along c": -25.2, "mean": -5.32}}, "LAK": {"equal_mean_free_paths": {"field along a": 12.9, "field along c": -31.1, "mean": -1.75}, "equal_relaxation_times": {"field along a": 3.82, "field along c": -40.8, "mean": -11.0}}, "HSE06": {"equal_mean_free_paths": {"field along a": 11.6, "field along c": -49.9, "mean": -8.87}, "equal_relaxation_times": {"field along a": 10.4, "field along c": -48.7, "mean": -9.34}}, "r²SCAN with spin–orbit coupling": {"equal_mean_free_paths": {"field along a": 42.9, "field along c": 21.3, "mean": 35.7}, "equal_relaxation_times": {"field along a": -12.5, "field along c": 5.65, "mean": -6.42}}}, "its_mean_for_equal_paths": {"sign": "The methods disagree on its sign.", "range_across_methods_1e-10_m3_C": 44.6, "as_percent_of_their_mean_size": 430.0, "equal_times_give_the_opposite_sign_in": ["r²SCAN with spin–orbit coupling"]}, "from_that_mean": {"r²SCAN": {"sign": "as of electrons", "Hall_density_1e22_per_cm3": 1.51, "Hall_density_per_atom": 0.23, "Hall_mobility_for_each_nm_of_path_cm2_V_s": 0.718}, "HSE06": {"sign": "as of electrons", "Hall_density_1e22_per_cm3": 0.704, "Hall_density_per_atom": 0.107, "Hall_mobility_for_each_nm_of_path_cm2_V_s": 1.19}}, "by_band_in_r²SCAN_for_equal_paths": {"about": "The bands near the Fermi level, upwards in energy, but for those with next to no part. Two that a screw axis sticks together on a face of the zone count as one.", "bands": [{"percent_of_the_conductivity": 0.1, "part_of_the_mean_Hall_coefficient_1e-10_m3_C": 0.125}, {"percent_of_the_conductivity": 49.5, "part_of_the_mean_Hall_coefficient_1e-10_m3_C": 34.1}, {"percent_of_the_conductivity": 48.8, "part_of_the_mean_Hall_coefficient_1e-10_m3_C": -34.7}, {"percent_of_the_conductivity": 1.6, "part_of_the_mean_Hall_coefficient_1e-10_m3_C": -3.68}]}, "magnetoresistance": {"about": "The rise of the resistivity in a field, in % and to no finer than 0.001, for equal paths. It depends only on the field times the path. A mean is over fields and currents along x, y and z. These values have no lab check.", "transverse_mean": {"r²SCAN": {"100 T nm": 3.9, "1000 T nm": 150.0}, "PBEsol": {"100 T nm": 3.9, "1000 T nm": 150.0}, "LAK": {"100 T nm": 4.3, "1000 T nm": 140.0}, "HSE06": {"100 T nm": 4.6, "1000 T nm": 150.0}, "r²SCAN with spin–orbit coupling": {"100 T nm": 4.2, "1000 T nm": 160.0}}, "longitudinal_mean": {"r²SCAN": {"100 T nm": 0.93, "1000 T nm": 12.0}, "PBEsol": {"100 T nm": 1.0, "1000 T nm": 12.0}, "LAK": {"100 T nm": 1.0, "1000 T nm": 12.0}, "HSE06": {"100 T nm": 1.2, "1000 T nm": 13.0}, "r²SCAN with spin–orbit coupling": {"100 T nm": 0.63, "1000 T nm": 10.0}}, "in_r²SCAN_at_100_T_nm": {"field along x": {"current along x": 1.1, "current along y": 3.4, "current along z": 2.5}, "field along y": {"current along x": 3.4, "current along y": 1.1, "current along z": 2.5}, "field along z": {"current along x": 5.7, "current along y": 5.7, "current along z": 0.55}}}, "Fermi_surface": {"r²SCAN": {"rho_lambda_1e-16_ohm_m2": {"along a": 56.1, "along c": 61.0, "mean": 57.6}, "mean_speed_1e5_m_s": 3.83, "ballistic_conductance_1e15_S_m2": {"(001)": 0.12, "(100)": 0.135, "(110)": 0.125, "(101)": 0.133, "(111)": 0.129}}, "PBEsol": {"rho_lambda_1e-16_ohm_m2": {"along a": 51.8, "along c": 60.4, "mean": 54.4}, "mean_speed_1e5_m_s": 3.45, "ballistic_conductance_1e15_S_m2": {"(001)": 0.122, "(100)": 0.143, "(110)": 0.136, "(101)": 0.141, "(111)": 0.139}}, "LAK": {"rho_lambda_1e-16_ohm_m2": {"along a": 58.2, "along c": 59.9, "mean": 58.8}, "mean_speed_1e5_m_s": 4.0, "ballistic_conductance_1e15_S_m2": {"(001)": 0.122, "(100)": 0.13, "(110)": 0.122, "(101)": 0.129, "(111)": 0.127}}, "HSE06": {"rho_lambda_1e-16_ohm_m2": {"along a": 73.3, "along c": 76.5, "mean": 74.4}, "mean_speed_1e5_m_s": 4.95, "ballistic_conductance_1e15_S_m2": {"(001)": 0.0963, "(100)": 0.104, "(110)": 0.0964, "(101)": 0.102, "(111)": 0.0997}}, "r²SCAN with spin–orbit coupling": {"rho_lambda_1e-16_ohm_m2": {"along a": 87.3, "along c": 71.7, "mean": 81.4}, "mean_speed_1e5_m_s": 2.81, "ballistic_conductance_1e15_S_m2": {"(001)": 0.099, "(100)": 0.0909, "(110)": 0.0838, "(101)": 0.0925, "(111)": 0.0895}}}, "at_0_K": {"Hall_coefficient_1e-10_m3_C": {"r²SCAN": {"equal_mean_free_paths": {"field along a": 14.2, "field along c": -38.2, "mean": -3.25}, "equal_relaxation_times": {"field along a": 8.78, "field along c": -34.6, "mean": -5.67}}, "PBEsol": {"equal_mean_free_paths": {"field along a": 14.6, "field along c": -26.0, "mean": 1.06}, "equal_relaxation_times": {"field along a": 8.87, "field along c": -25.9, "mean": -2.73}}, "LAK": {"equal_mean_free_paths": {"field along a": 15.8, "field along c": -52.0, "mean": -6.79}, "equal_relaxation_times": {"field along a": 7.22, "field along c": -51.9, "mean": -12.5}}, "HSE06": {"equal_mean_free_paths": {"field along a": 5.33, "field along c": -91.8, "mean": -27.1}, "equal_relaxation_times": {"field along a": 12.3, "field along c": -72.5, "mean": -16.0}}, "r²SCAN with spin–orbit coupling": {"equal_mean_free_paths": {"field along a": 80.6, "field along c": 119.0, "mean": 93.3}, "equal_relaxation_times": {"field along a": 3.16, "field along c": 63.9, "mean": 23.4}}}, "largest_change_of_a_component_with_finer_meshes_and_sheets_in_r²SCAN": {"equal_mean_free_paths": {"1e-10_m3_C": 0.039, "percent_of_the_largest_component": 0.1}, "equal_relaxation_times": {"1e-10_m3_C": 0.083, "percent_of_the_largest_component": 0.2}}}, "copper_calculated_likewise": {"Hall_coefficient_at_295_K_1e-10_m3_C": {"with_the_phonons'_scattering": {"r²SCAN": -0.399, "PBEsol": -0.389, "RPBE": -0.477}, "equal_mean_free_paths": {"r²SCAN": -0.357, "PBEsol": -0.358, "LAK": -0.35, "HSE06": -0.375}, "equal_relaxation_times": {"r²SCAN": -0.452, "PBEsol": -0.453, "LAK": -0.444, "HSE06": -0.472}}, "transverse_magnetoresistance_at_100_T_nm_percent": {"r²SCAN": 0.027, "PBEsol": 0.027, "LAK": 0.027, "HSE06": 0.028}}, "structure_in_r²SCAN": {"conventional_cell": {"lengths_A": [5.5325, 5.5325, 7.9854], "angles_deg": [90.0, 90.0, 90.0]}, "primitive_vectors_A": [[-2.7662, 2.7662, 3.9927], [2.7662, -2.7662, 3.9927], [2.7662, 2.7662, -3.9927]], "fractional_sites": [["Pt", 0.25, 0.25, 0.0], ["Pt", 0.75, 0.75, 0.0], ["Pt", 0.6913, 0.1913, 0.8826], ["Pt", 0.3087, 0.8087, 0.1174], ["Pt", 0.1913, 0.3087, 0.5], ["Pt", 0.8087, 0.6913, 0.5], ["Ge", 0.75, 0.25, 0.5], ["Ge", 0.25, 0.75, 0.5]]}, "notes_on_the_results": {"doubts": ["Its lattice has imaginary harmonic phonons at 295 K in r²SCAN, of up to 6i meV. Whether the real crystal keeps this structure wasn't calculated.", "In r²SCAN its bands' parts of the mean Hall coefficient for equal paths nearly cancel, so unequal scattering could change even its sign."]}, "run_times": ["r²SCAN relaxation of the crystal, with a search for lower electronic states, in our DFT code (8 atoms): 494 s on 32 vCPUs (Intel Xeon).", "r²SCAN Fermi sheets at 295 K, with their orbits in a magnetic field, in our DFT code (8 atoms): 537 s on 16 vCPUs (AMD EPYC 9755).", "r²SCAN Fermi sheets at 0 K, with their orbits in a magnetic field, in our DFT code, 2 runs (8 atoms): 59 to 87 s each on 16 vCPUs (AMD EPYC 9755).", "PBEsol Fermi sheets at 295 K, with their orbits in a magnetic field, in our DFT code (8 atoms): 152 s on 16 vCPUs (AMD EPYC 9R45).", "PBEsol Fermi sheets at 0 K, with their orbits in a magnetic field, in our DFT code (8 atoms): 35 s on 16 vCPUs (AMD EPYC 9755).", "LAK Fermi sheets at 295 K, with their orbits in a magnetic field, in our DFT code (8 atoms): 161 s on 16 vCPUs (AMD EPYC).", "LAK Fermi sheets at 0 K, with their orbits in a magnetic field, in our DFT code (8 atoms): 43 s on 16 vCPUs (AMD EPYC 9755).", "HSE06 Fermi sheets at 295 K, with their orbits in a magnetic field, in our DFT code (8 atoms): 248 s on 16 vCPUs (AMD EPYC).", "HSE06 Fermi sheets at 0 K, with their orbits in a magnetic field, in our DFT code (8 atoms): 166 s on 16 vCPUs (AMD EPYC 9755).", "r²SCAN with spin–orbit coupling Fermi sheets at 295 K, with their orbits in a magnetic field, in our DFT code (8 atoms): 221 s on 16 vCPUs (AMD EPYC 9755).", "r²SCAN with spin–orbit coupling Fermi sheets at 0 K, with their orbits in a magnetic field, in our DFT code (8 atoms): 88 s on 16 vCPUs (AMD EPYC).", "r²SCAN phonons and their Hall coefficient, in our DFT code (8 atoms): 10,271 s on 32 vCPUs (Intel Xeon).", "r²SCAN Fermi sheets at 295 K, for the sum over their triangles, in our DFT code (8 atoms): 305 s on 16 vCPUs (AMD EPYC).", "PBEsol Fermi sheets at 295 K, for the sum over their triangles, in our DFT code (8 atoms): 121 s on 16 vCPUs (AMD EPYC).", "LAK Fermi sheets at 295 K, for the sum over their triangles, in our DFT code (8 atoms): 463 s on 16 vCPUs (Intel Xeon).", "HSE06 Fermi sheets at 295 K, for the sum over their triangles, in our DFT code (8 atoms): 314 s on 16 vCPUs (AMD EPYC).", "r²SCAN with spin–orbit coupling Fermi sheets at 295 K, for the sum over their triangles, in our DFT code (8 atoms): 409 s on 16 vCPUs (AMD EPYC)."]}